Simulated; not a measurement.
{"formula": "Pd5GaAs", "space_group": "P4/mmm", "property": "Seebeck coefficient against doping and temperature", "of": {"carriers": "holes"}, "method": {"name": "Boltzmann equation at a constant relaxation time, on r²SCAN's bands with spin–orbit coupling", "program": "The DFT code and BoltzTraP2 26.3.1", "known_error": "In our tests on six undoped semimetals at 300 K, it had the wrong sign in four, and missed the measured coefficients by 9 to 177 μV/K. In later tests with the DFT code on ScAs and WSi₂, whose bands overlap by over 1 eV, it had the right signs, and missed their small coefficients by up to 7 μV/K. Our only test on a doped crystal whose bands overlap by over 0.1 eV in r²SCAN was Cu₃SbSe₄, which is really a semiconductor, and there it missed measured coefficients by up to 340 μV/K."}, "notes": ["Each mass is that of one parabolic band with as many holes and the same conductivity or Seebeck coefficient. Those are of the holes alone, and count the undoped crystal's own among them.", "The values without an axis are for grains of all orientations side by side.", "While one sign of carrier conducts, the coefficient depends on how the relaxation time changes with energy, and not on its length. The second set of values has scattering in proportion to the density of states, which in doped crystals missed measurements by more, nearly always falling short, and sometimes had the wrong sign. Among undoped semimetals it had the measured sign in CoSi, NbP, NbAs, TaAs and ScAs, but on r²SCAN's bands not in Fe₂VAl.", "Doping only moves the Fermi level in the static crystal's bands, which is crude at 10²¹ per cm³. Phonon drag and polarons are left out, and whether the crystal can be so doped or so heated isn't calculated."], "caution": "Some of these results are doubtful; see the notes after them.", "structure": {"cell": {"a": 3.957, "c": 6.889}, "sites": [["Pd", "1a", 0, 0, 0], ["Pd", "4i", 0, 0.5, 0.2786], ["Ga", "1c", 0.5, 0.5, 0], ["As", "1b", 0, 0, 0.5]], "relaxed_in": "r²SCAN", "starting_structure": "a calculated one from the Materials Project"}, "values": {"net_doping_per_cm3": [1e+18, 1e+19, 1e+20, 1e+21], "seebeck_coefficient_microvolt_per_K": {"300 K": [3, 3, 4, 7], "600 K": [6, 6, 7, 15], "900 K": [9, 10, 11, 20]}, "seebeck_coefficient_with_scattering_by_density_of_states_microvolt_per_K": {"300 K": [9, 9, 9, 2], "600 K": [17, 17, 16, 6], "900 K": [22, 22, 21, 10]}, "seebeck_coefficient_by_axis_microvolt_per_K": {"a": {"300 K": [2, 2, 2, 6], "600 K": [3, 3, 4, 12], "900 K": [5, 5, 6, 16]}, "c": {"300 K": [6, 6, 6, 10], "600 K": [12, 12, 12, 19], "900 K": [17, 17, 18, 26]}}, "conductivity_over_relaxation_time_1e18_per_ohm_m_s": {"300 K": [190, 190, 190, 210], "600 K": [200, 200, 200, 210], "900 K": [200, 200, 200, 220]}, "conductivity_over_relaxation_time_by_axis_1e18_per_ohm_m_s": {"a": {"300 K": [180, 180, 180, 190], "600 K": [180, 180, 180, 190], "900 K": [180, 180, 180, 200]}, "c": {"300 K": [220, 220, 230, 260], "600 K": [230, 230, 230, 260], "900 K": [240, 240, 240, 270]}}, "undoped_seebeck_coefficient_microvolt_per_K": {"300 K": 3, "600 K": 6, "900 K": 9}, "undoped_seebeck_coefficient_with_scattering_by_density_of_states_microvolt_per_K": {"300 K": 9, "600 K": 17, "900 K": 22}, "undoped_seebeck_coefficient_by_axis_microvolt_per_K": {"a": {"300 K": 2, "600 K": 3, "900 K": 5}, "c": {"300 K": 6, "600 K": 12, "900 K": 17}}, "undoped_conductivity_over_relaxation_time_1e18_per_ohm_m_s": {"300 K": 190, "600 K": 200, "900 K": 200}, "undoped_conductivity_over_relaxation_time_by_axis_1e18_per_ohm_m_s": {"a": {"300 K": 180, "600 K": 180, "900 K": 180}, "c": {"300 K": 220, "600 K": 230, "900 K": 240}}, "undoped_carriers_of_each_sign_per_cm3": {"300 K": 1.5e+21, "600 K": 1.6e+21, "900 K": 1.6e+21}, "fermi_level_below_the_valence_band_top_eV": {"300 K": [0.77, 0.77, 0.78, 0.9], "600 K": [0.77, 0.78, 0.79, 0.9], "900 K": [0.78, 0.78, 0.79, 0.9]}, "conductivity_mass_in_electron_masses": {"300 K": [0.37, 0.37, 0.37, 0.38], "600 K": [0.37, 0.37, 0.37, 0.38], "900 K": [0.37, 0.37, 0.37, 0.38]}, "seebeck_mass_in_electron_masses": {"300 K": [0.67, 0.67, 0.69, 0.83], "600 K": [0.68, 0.69, 0.7, 0.86], "900 K": [0.72, 0.72, 0.73, 0.86]}, "highest_power_factor_over_relaxation_time_1e10_W_per_m_K2_s": {"300 K": 1.2, "600 K": 4.6, "900 K": 8.9}, "doping_at_that_power_factor_per_cm3": {"300 K": 1e+21, "600 K": 1e+21, "900 K": 1e+21}, "seebeck_coefficient_at_that_power_factor_microvolt_per_K": {"300 K": 7, "600 K": 15, "900 K": 20}, "overlap_of_these_bands_eV": 1.74}, "ground_state": {"method": "r²SCAN", "program": "dft", "energy_above_hull_meV_per_atom": 0, "magnetic_order": "none"}, "notes_on_the_results": {"notes": ["The undoped crystal's own electrons and holes change the coefficient by 10 μV/K or more up to 10²⁰ per cm³ at 300 K, up to 10²¹ at 600 K and up to 10²¹ at 900 K, and the second set's often at heavier doping and lower temperature too. Those values hang on the overlap, and on giving electrons and holes the same relaxation time. r²SCAN can close a real gap.", "The bands have an overlap of 1.74 eV, against an overlap of 1.75 eV without spin–orbit coupling. A narrow gap or an overlap can change much with the method, and these results with it.", "Within 0.3 eV of their top, the valence bands have maxima at a point near k = (0, 0, 0.32) (2 valleys). Here k is in the reciprocal axes of the conventional cell. Valleys with a barrier of under 15 meV between them count as one.", "BoltzTraP2 interpolated the bands from 818 k-points that symmetry leaves distinct, and misses further points in and around the overlap by about 9 meV.", "If the real crystal has a gap, even HSE06 may leave it too narrow or closed, since the structure was relaxed without one, which can move the bonds that set it.", "The undoped values hang on the overlap, and the coefficient above all on the assumption that electrons and holes have the same relaxation time.", "The highest power factor is sought among the dopings of 10¹⁷ to 10²¹ per cm³ that give the coefficient the carriers' own sign, and leave the Fermi level within 0.5 eV of the overlap. At 300, 600 and 900 K it is still rising at one of those limits. At 300, 600 and 900 K its coefficient is under 100 μV/K in size, so the carriers' own conduction of heat would leave a poor thermoelectric."]}, "run_times": {"this_property": ["r²SCAN+SOC single point with band energies, 4 runs (7 atoms, 486 k-points): from 15 s (bands at 50 k-points) to 33 s (bands at 270 k-points) on 16 vCPUs (AMD EPYC), summing to 1.9 min.", "BoltzTraP2, band interpolation and Boltzmann transport (7 atoms, 15 bands, 818 irreducible k-points): 30 s on 4 vCPUs (AMD EPYC).", "BoltzTraP2, band interpolation and search for valleys (7 atoms, 15 bands, 818 irreducible k-points): 22 s on 4 vCPUs (AMD EPYC).", "Together these used 33 vCPU-minutes."]}}